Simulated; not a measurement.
{"formula": "LiGa(NH2)4", "space_group": "P2_1", "property": "infrared spectrum", "method": {"name": "r²SCAN+rVV10, from the harmonic vibrations at Γ and the Born charges, with the response to a field in r²SCAN", "program": "dft", "known_error": "In our tests of r²SCAN on 200 measured infrared and Raman lines of 41 crystals, half of the frequencies were within 1.6% and nine in ten within 7%, soft ones worst, but no intensity was compared with a measurement."}, "notes": ["By symmetry, the optical modes are 41A + 40B, seen in both Raman and infrared spectra.", "Only a few kinds of bond are examined in naming a mode's motion, so it may also stretch others.", "The lines are at their harmonic, transverse frequencies. Stability away from Γ wasn't calculated. Intensities are areas, averaged over directions and for a mole of the formula as it's written. A relative one has the largest as 100. Brackets give the direction of the field that is absorbed. Only the main shares of the kinetic energy are given.", "Harmonic stretches of bonds to H lie several per cent above the real ones.", "The remaining notes are on the crystal's structure and ground state.", "The gap in r²SCAN+rVV10 is typically 20 to 30% too narrow, by our tests."], "caution": "Some of these results are doubtful; see the notes after them.", "values": {"infrared_active_lines": 81, "strongest_line_cm-1": 523, "its_intensity_km_per_mol": 328, "total_intensity_km_per_mol": 3096, "highest_polar_longitudinal_frequency_cm-1": 3569, "lines": [{"frequency_cm-1": 56, "symmetry": "B (⊥ b)", "relative_intensity": 1, "raman_active": true, "kinetic_energy": "Ga 40%, N 32%, H 25%"}, {"frequency_cm-1": 63, "symmetry": "A (∥ b)", "relative_intensity": 0, "raman_active": true, "kinetic_energy": "Ga 60%, N 29%"}, {"frequency_cm-1": 91, "symmetry": "A (∥ b)", "relative_intensity": 0, "raman_active": true, "kinetic_energy": "Ga 65%, N 24%"}, {"frequency_cm-1": 105, "symmetry": "A (∥ b)", "relative_intensity": 2, "raman_active": true, "kinetic_energy": "N 61%, H 25%", "motion": "shifts NH₂ groups"}, {"frequency_cm-1": 127, "symmetry": "B (⊥ b)", "relative_intensity": 0, "raman_active": true, "kinetic_energy": "N 59%, H 20%, Ga 17%", "motion": "shifts NH₂ groups"}, {"frequency_cm-1": 127, "symmetry": "A (∥ b)", "relative_intensity": 0, "raman_active": true, "kinetic_energy": "N 63%, H 20%", "motion": "shifts NH₂ groups"}, {"frequency_cm-1": 139, "symmetry": "B (⊥ b)", "relative_intensity": 0, "raman_active": true, "kinetic_energy": "N 61%, H 25%", "motion": "shifts NH₂ groups"}, {"frequency_cm-1": 147, "symmetry": "B (⊥ b)", "relative_intensity": 0, "raman_active": true, "kinetic_energy": "N 59%, H 21%", "motion": "shifts NH₂ groups"}, {"frequency_cm-1": 162, "symmetry": "A (∥ b)", "relative_intensity": 0, "raman_active": true, "kinetic_energy": "N 66%, H 25%", "motion": "shifts NH₂ groups"}, {"frequency_cm-1": 178, "symmetry": "A (∥ b)", "relative_intensity": 0, "raman_active": true, "kinetic_energy": "N 49%, H 40%", "motion": "shifts NH₂ groups"}, {"frequency_cm-1": 181, "symmetry": "B (⊥ b)", "relative_intensity": 0, "raman_active": true, "kinetic_energy": "H 52%, N 34%"}, {"frequency_cm-1": 206, "symmetry": "A (∥ b)", "relative_intensity": 0, "raman_active": true, "kinetic_energy": "N 65%, H 27%", "motion": "shifts NH₂ groups"}, {"frequency_cm-1": 220, "symmetry": "B (⊥ b)", "relative_intensity": 2, "raman_active": true, "kinetic_energy": "N 40%, H 34%, Ga 19%"}, {"frequency_cm-1": 227, "symmetry": "B (⊥ b)", "relative_intensity": 2, "raman_active": true, "kinetic_energy": "N 44%, H 27%, Li 18%", "motion": "shifts NH₂ groups"}, {"frequency_cm-1": 228, "symmetry": "A (∥ b)", "relative_intensity": 0, "raman_active": true, "kinetic_energy": "N 45%, H 37%, Ga 16%", "motion": "shifts NH₂ groups"}, {"frequency_cm-1": 240, "symmetry": "B (⊥ b)", "relative_intensity": 0, "raman_active": true, "kinetic_energy": "N 66%, H 29%", "motion": "shifts NH₂ groups"}, {"frequency_cm-1": 248, "symmetry": "A (∥ b)", "relative_intensity": 0, "raman_active": true, "kinetic_energy": "N 56%, H 25%", "motion": "shifts NH₂ groups"}, {"frequency_cm-1": 251, "symmetry": "B (⊥ b)", "relative_intensity": 0, "raman_active": true, "kinetic_energy": "N 59%, H 29%", "motion": "shifts NH₂ groups"}, {"frequency_cm-1": 285, "symmetry": "A (∥ b)", "relative_intensity": 3, "raman_active": true, "kinetic_energy": "N 52%, H 39%"}, {"frequency_cm-1": 300, "symmetry": "B (⊥ b)", "relative_intensity": 0, "raman_active": true, "kinetic_energy": "N 57%, H 32%", "motion": "shifts NH₂ groups"}, {"frequency_cm-1": 306, "symmetry": "B (⊥ b)", "relative_intensity": 0, "raman_active": true, "kinetic_energy": "N 50%, H 34%, Li 15%"}, {"frequency_cm-1": 312, "symmetry": "A (∥ b)", "relative_intensity": 0, "raman_active": true, "kinetic_energy": "N 65%, H 27%", "motion": "shifts NH₂ groups"}, {"frequency_cm-1": 321, "symmetry": "A (∥ b)", "relative_intensity": 2, "raman_active": true, "kinetic_energy": "H 81%", "motion": "turns NH₂ groups"}, {"frequency_cm-1": 337, "symmetry": "A (∥ b)", "relative_intensity": 5, "raman_active": true, "kinetic_energy": "H 52%, N 43%", "motion": "turns NH₂ groups"}, {"frequency_cm-1": 356, "symmetry": "A (∥ b)", "relative_intensity": 12, "raman_active": true, "kinetic_energy": "Li 45%, H 31%, N 23%"}, {"frequency_cm-1": 384, "symmetry": "B (⊥ b)", "relative_intensity": 5, "raman_active": true, "kinetic_energy": "H 49%, N 26%, Li 25%"}, {"frequency_cm-1": 396, "symmetry": "B (⊥ b)", "relative_intensity": 9, "raman_active": true, "kinetic_energy": "H 53%, Li 28%, N 18%"}, {"frequency_cm-1": 456, "symmetry": "B (⊥ b)", "relative_intensity": 22, "raman_active": true, "kinetic_energy": "H 53%, Li 23%, N 23%", "motion": "turns NH₂ groups"}, {"frequency_cm-1": 464, "symmetry": "A (∥ b)", "relative_intensity": 32, "raman_active": true, "kinetic_energy": "Li 46%, H 36%, N 16%"}, {"frequency_cm-1": 494, "symmetry": "A (∥ b)", "relative_intensity": 26, "raman_active": true, "kinetic_energy": "Li 69%, N 20%"}, {"frequency_cm-1": 500, "symmetry": "B (⊥ b)", "relative_intensity": 36, "raman_active": true, "kinetic_energy": "Li 66%, N 23%"}, {"frequency_cm-1": 507, "symmetry": "A (∥ b)", "relative_intensity": 18, "raman_active": true, "kinetic_energy": "N 42%, Li 33%, H 17%"}, {"frequency_cm-1": 523, "symmetry": "B (⊥ b)", "relative_intensity": 100, "raman_active": true, "kinetic_energy": "N 47%, Li 25%, H 19%"}, {"frequency_cm-1": 535, "symmetry": "A (∥ b)", "relative_intensity": 1, "raman_active": true, "kinetic_energy": "N 41%, H 30%, Li 24%"}, {"frequency_cm-1": 541, "symmetry": "B (⊥ b)", "relative_intensity": 88, "raman_active": true, "kinetic_energy": "N 53%, Li 22%, H 21%"}, {"frequency_cm-1": 551, "symmetry": "A (∥ b)", "relative_intensity": 51, "raman_active": true, "kinetic_energy": "N 71%, H 24%", "motion": "shifts NH₂ groups"}, {"frequency_cm-1": 557, "symmetry": "B (⊥ b)", "relative_intensity": 25, "raman_active": true, "kinetic_energy": "N 73%, H 16%", "motion": "shifts NH₂ groups"}, {"frequency_cm-1": 562, "symmetry": "A (∥ b)", "relative_intensity": 36, "raman_active": true, "kinetic_energy": "N 71%", "motion": "shifts NH₂ groups"}, {"frequency_cm-1": 571, "symmetry": "A (∥ b)", "relative_intensity": 5, "raman_active": true, "kinetic_energy": "N 70%, Ga 18%", "motion": "shifts NH₂ groups"}, {"frequency_cm-1": 572, "symmetry": "B (⊥ b)", "relative_intensity": 56, "raman_active": true, "kinetic_energy": "N 73%, Ga 17%", "motion": "shifts NH₂ groups"}, {"frequency_cm-1": 584, "symmetry": "B (⊥ b)", "relative_intensity": 21, "raman_active": true, "kinetic_energy": "N 61%, H 17%, Ga 17%", "motion": "shifts NH₂ groups"}, {"frequency_cm-1": 592, "symmetry": "A (∥ b)", "relative_intensity": 57, "raman_active": true, "kinetic_energy": "H 67%, N 30%", "motion": "turns NH₂ groups"}, {"frequency_cm-1": 624, "symmetry": "B (⊥ b)", "relative_intensity": 37, "raman_active": true, "kinetic_energy": "H 75%, N 20%", "motion": "turns NH₂ groups"}, {"frequency_cm-1": 668, "symmetry": "A (∥ b)", "relative_intensity": 8, "raman_active": true, "kinetic_energy": "H 82%, N 16%", "motion": "turns NH₂ groups"}, {"frequency_cm-1": 697, "symmetry": "B (⊥ b)", "relative_intensity": 9, "raman_active": true, "kinetic_energy": "H 89%", "motion": "turns NH₂ groups"}, {"frequency_cm-1": 703, "symmetry": "B (⊥ b)", "relative_intensity": 57, "raman_active": true, "kinetic_energy": "H 83%", "motion": "turns NH₂ groups"}, {"frequency_cm-1": 730, "symmetry": "A (∥ b)", "relative_intensity": 17, "raman_active": true, "kinetic_energy": "H 85%", "motion": "turns NH₂ groups"}, {"frequency_cm-1": 752, "symmetry": "A (∥ b)", "relative_intensity": 1, "raman_active": true, "kinetic_energy": "H 89%", "motion": "turns NH₂ groups"}, {"frequency_cm-1": 775, "symmetry": "B (⊥ b)", "relative_intensity": 22, "raman_active": true, "kinetic_energy": "H 88%", "motion": "turns NH₂ groups"}, {"frequency_cm-1": 784, "symmetry": "B (⊥ b)", "relative_intensity": 7, "raman_active": true, "kinetic_energy": "H 88%", "motion": "turns NH₂ groups"}, {"frequency_cm-1": 786, "symmetry": "A (∥ b)", "relative_intensity": 4, "raman_active": true, "kinetic_energy": "H 93%", "motion": "turns NH₂ groups"}, {"frequency_cm-1": 810, "symmetry": "A (∥ b)", "relative_intensity": 5, "raman_active": true, "kinetic_energy": "H 94%", "motion": "turns NH₂ groups"}, {"frequency_cm-1": 816, "symmetry": "B (⊥ b)", "relative_intensity": 16, "raman_active": true, "kinetic_energy": "H 91%", "motion": "turns NH₂ groups"}, {"frequency_cm-1": 841, "symmetry": "A (∥ b)", "relative_intensity": 2, "raman_active": true, "kinetic_energy": "H 90%", "motion": "turns NH₂ groups"}, {"frequency_cm-1": 865, "symmetry": "B (⊥ b)", "relative_intensity": 4, "raman_active": true, "kinetic_energy": "H 93%", "motion": "turns NH₂ groups"}, {"frequency_cm-1": 883, "symmetry": "B (⊥ b)", "relative_intensity": 2, "raman_active": true, "kinetic_energy": "H 91%", "motion": "turns NH₂ groups"}, {"frequency_cm-1": 898, "symmetry": "A (∥ b)", "relative_intensity": 6, "raman_active": true, "kinetic_energy": "H 90%", "motion": "turns NH₂ groups"}, {"frequency_cm-1": 1514, "symmetry": "A (∥ b)", "relative_intensity": 19, "raman_active": true, "kinetic_energy": "H 92%", "motion": "bends NH₂ groups"}, {"frequency_cm-1": 1532, "symmetry": "B (⊥ b)", "relative_intensity": 9, "raman_active": true, "kinetic_energy": "H 92%", "motion": "bends NH₂ groups"}, {"frequency_cm-1": 1542, "symmetry": "A (∥ b)", "relative_intensity": 1, "raman_active": true, "kinetic_energy": "H 93%", "motion": "bends NH₂ groups"}, {"frequency_cm-1": 1561, "symmetry": "B (⊥ b)", "relative_intensity": 4, "raman_active": true, "kinetic_energy": "H 92%", "motion": "bends NH₂ groups"}, {"frequency_cm-1": 1564, "symmetry": "B (⊥ b)", "relative_intensity": 33, "raman_active": true, "kinetic_energy": "H 92%", "motion": "bends NH₂ groups"}, {"frequency_cm-1": 1579, "symmetry": "A (∥ b)", "relative_intensity": 0, "raman_active": true, "kinetic_energy": "H 92%", "motion": "bends NH₂ groups"}, {"frequency_cm-1": 1598, "symmetry": "B (⊥ b)", "relative_intensity": 5, "raman_active": true, "kinetic_energy": "H 92%", "motion": "bends NH₂ groups"}, {"frequency_cm-1": 1599, "symmetry": "A (∥ b)", "relative_intensity": 0, "raman_active": true, "kinetic_energy": "H 93%", "motion": "bends NH₂ groups"}, {"frequency_cm-1": 3437, "symmetry": "A (∥ b)", "relative_intensity": 0, "raman_active": true, "kinetic_energy": "H 96%", "motion": "stretches N–H symmetrically"}, {"frequency_cm-1": 3438, "symmetry": "B (⊥ b)", "relative_intensity": 2, "raman_active": true, "kinetic_energy": "H 96%", "motion": "stretches N–H symmetrically"}, {"frequency_cm-1": 3444, "symmetry": "A (∥ b)", "relative_intensity": 4, "raman_active": true, "kinetic_energy": "H 95%", "motion": "stretches N–H symmetrically"}, {"frequency_cm-1": 3445, "symmetry": "B (⊥ b)", "relative_intensity": 15, "raman_active": true, "kinetic_energy": "H 95%", "motion": "stretches N–H symmetrically"}, {"frequency_cm-1": 3454, "symmetry": "A (∥ b)", "relative_intensity": 0, "raman_active": true, "kinetic_energy": "H 95%", "motion": "stretches N–H symmetrically"}, {"frequency_cm-1": 3455, "symmetry": "B (⊥ b)", "relative_intensity": 4, "raman_active": true, "kinetic_energy": "H 95%", "motion": "stretches N–H symmetrically"}, {"frequency_cm-1": 3469, "symmetry": "A (∥ b)", "relative_intensity": 0, "raman_active": true, "kinetic_energy": "H 96%", "motion": "stretches N–H symmetrically"}, {"frequency_cm-1": 3470, "symmetry": "B (⊥ b)", "relative_intensity": 0, "raman_active": true, "kinetic_energy": "H 96%", "motion": "stretches N–H symmetrically"}, {"frequency_cm-1": 3515, "symmetry": "A (∥ b)", "relative_intensity": 3, "raman_active": true, "kinetic_energy": "H 92%", "motion": "stretches N–H antisymmetrically"}, {"frequency_cm-1": 3515, "symmetry": "B (⊥ b)", "relative_intensity": 5, "raman_active": true, "kinetic_energy": "H 92%", "motion": "stretches N–H antisymmetrically"}, {"frequency_cm-1": 3528, "symmetry": "B (⊥ b)", "relative_intensity": 3, "raman_active": true, "kinetic_energy": "H 92%", "motion": "stretches N–H antisymmetrically"}, {"frequency_cm-1": 3528, "symmetry": "A (∥ b)", "relative_intensity": 0, "raman_active": true, "kinetic_energy": "H 92%", "motion": "stretches N–H antisymmetrically"}, {"frequency_cm-1": 3547, "symmetry": "A (∥ b)", "relative_intensity": 0, "raman_active": true, "kinetic_energy": "H 92%", "motion": "stretches N–H antisymmetrically"}, {"frequency_cm-1": 3547, "symmetry": "B (⊥ b)", "relative_intensity": 5, "raman_active": true, "kinetic_energy": "H 92%", "motion": "stretches N–H antisymmetrically"}, {"frequency_cm-1": 3568, "symmetry": "A (∥ b)", "relative_intensity": 3, "raman_active": true, "kinetic_energy": "H 92%", "motion": "stretches N–H antisymmetrically"}, {"frequency_cm-1": 3568, "symmetry": "B (⊥ b)", "relative_intensity": 2, "raman_active": true, "kinetic_energy": "H 92%", "motion": "stretches N–H antisymmetrically"}]}, "structure": {"cell": {"a": 5.834, "b": 7.285, "c": 5.741, "beta": 103.85}, "sites": [["Li", "2a", 0.1173, 0, 0.3934], ["Ga", "2a", 0.3777, 0.2773, 0.65], ["N", "2a", 0.2382, 0.4879, 0.7594], ["N", "2a", 0.2409, 0.0613, 0.7626], ["N", "2a", 0.2459, 0.2539, 0.3113], ["N", "2a", 0.2841, 0.7793, 0.2825], ["H", "2a", 0.158, 0.0986, 0.8925], ["H", "2a", 0.113, 0.3463, 0.2558], ["H", "2a", 0.2484, 0.4864, 0.9386], ["H", "2a", 0.2206, 0.6612, 0.3386], ["H", "2a", 0.2147, 0.7814, 0.1019], ["H", "2a", 0.3191, 0.6066, 0.7314], ["H", "2a", 0.3726, -0.0228, 0.8502], ["H", "2a", 0.359, 0.2694, 0.2037]], "relaxed_in": "r²SCAN+rVV10", "starting_structure": "a calculated one from the Materials Project"}, "ground_state": {"method": "r²SCAN+rVV10", "program": "dft", "energy_above_hull_meV_per_atom": 6, "magnetic_order": "none"}, "notes_on_the_results": {"notes": ["The second strongest line, at 541 cm⁻¹, is 88% as strong as the strongest, so a small error could make them change places.", "The Born charges, as means over directions and each element's atoms, are 0.94 for Li, 2.25 for Ga, −1.17 for N and 0.19 for H. A line's dipole needn't follow from the mean Born charges, since their principal values run from −1.61 to −0.88 for N.", "The lowest vibration at Γ, at 56 cm⁻¹, is too near zero to tell whether the crystal would distort.", "The remaining notes are on the crystal's structure and ground state.", "The crystal lies 6 meV per atom above another structure of this formula, one from the Materials Project in space group P2_1/c."]}, "run_times": {"this_property": ["r²SCAN+rVV10 finite-difference Γ-point phonons with their ground state (28 atoms, 40 k-points): 3.9 min on 16 vCPUs (AMD EPYC).", "r²SCAN DFPT permittivity and Born charges with their ground state (28 atoms, 40 k-points, further k-points of its own for the field's response): 22 s on 16 vCPUs (AMD EPYC).", "Together these used 69 vCPU-minutes."]}}